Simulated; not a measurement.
{"formula": "MoZn5Al8", "space_group": "I-4m2", "property": "orbital make-up of the electronic states", "method": {"name": "r²SCAN, with Löwdin's projections of the states", "program": "our DFT code", "known_error": "In our tests on 61 crystals, our DFT code and VASP agreed within 0.05 eV on a centre and 1 point on a share nine times in ten, but another choice of orbitals often changes a share by 10 to 60% of itself, and typically moves a centre by 0.1 eV, or by 0.3 for an early metal's d and 0.7 for a metal's p."}, "notes": ["Our DFT code projects the states on free atoms' orbitals, made orthogonal by Löwdin's method, and our own script averages over energy, so counts and shares are approximate.", "A shell's centre is the mean energy of the middle 80% of its filled states, over all its element's atoms, and its marks are the means around their 10% and 90% points. Its count includes its share of the bonds, so a formally empty shell has one too.", "In our tests against measurement (in arXiv:1505.05245 and arXiv:2007.11150), r²SCAN put the d states of Zn and Cd 1.6 to 3.2 eV too high.", "Energies are from the Fermi level, and states are counted down to −17 eV. A shell may have gaps between its marks, so its centre is a mean and needn't be a level. Weight in a distant band can pull a mark far out, and the centre too.", "Densities of states are of both spins, and are converged to about 5%, except beside narrow peaks and in dips. Those at the Fermi level are averaged over about 0.1 eV, so beside a steep edge they take in its tail."], "caution": "Some of these results are doubtful; see the notes after them.", "structure": {"cell": {"a": 8.402, "c": 6.424}, "sites": [["Mo", "2a", 0, 0, 0], ["Zn", "2c", 0, 0.5, 0.25], ["Zn", "8i", 0.28, 0, 0.286], ["Al", "8g", 0.2192, 0.2192, 0], ["Al", "8i", 0.1865, 0, 0.6785]], "relaxed_in": "r²SCAN", "starting_structure": "a calculated one from the Alexandria database"}, "values": {"filled_shells": {"Mo 4d": {"electrons_per_atom": 6.1, "centre_eV": -2.19, "lower_mark_eV": -4.9, "upper_mark_eV": -0.5}, "Zn 3d": {"electrons_per_atom": 9.9, "centre_eV": -7.8, "lower_mark_eV": -8.2, "upper_mark_eV": -7.4}, "Al 3p": {"electrons_per_atom": 2.4, "centre_eV": -4.12, "lower_mark_eV": -8.5, "upper_mark_eV": -1.0}}, "states_at_the_fermi_level_per_eV_per_atom": 0.31, "mean_states_per_eV_per_atom_in_ranges_from_the_fermi_level": {"−1.5 to 0 eV": 0.33, "−0.3 to 0 eV": 0.3, "0 to 0.3 eV": 0.28, "0 to 1.5 eV": 0.3}, "shares_at_the_fermi_level_percent": {"Al 3p": 39, "Mo 4d": 19, "Zn 3d": 1, "the rest": 40}, "states_at_the_fermi_level_per_eV_per_atom_of_its_element": {"Mo 4d": 0.83, "Zn 3d": 0.01, "Al 3p": 0.21}}, "ground_state": {"method": "r²SCAN", "program": "our DFT code", "energy_above_hull_meV_per_atom": 111, "magnetic_order": "none"}, "notes_on_the_results": {"notes": ["Within 1.5 eV of the Fermi level the density of states, per eV and atom and averaged over about 0.1 eV, is highest (0.46) at −0.55 eV. Within 1.5 eV of the Fermi level it is lowest (0.19) at −1.25 eV.", "The rest of the states lies in shells that aren't named, such as most elements' outer s, or in no orbital, as between the atoms. At the Fermi level it is so large that the named shells are a poor description. Most metals' empty p shells aren't projected on, so their neighbours' counts and shares take in part of that weight."]}, "run_times": {"this_property": ["Our DFT code, r²SCAN single point with density of states (14 atoms, 7×7×7 k-mesh, 13×13×13 k-mesh for the density of states): 32 s on 16 vCPUs (AMD EPYC)."]}}